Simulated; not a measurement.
{"formula": "Ca3Ga2P4", "space_group": "Pnnm", "property": "electronic permittivity and Born charges", "method": {"name": "HSE06 perturbation theory, with the ions held, on the structure from r²SCAN", "program": "dft", "known_error": "In our tests of HSE06 on 19 crystals without moments, the electronic permittivity was typically 2% from the measured one, and at worst 35% too low."}, "notes": ["The indices and the reflectance, at normal incidence, hold well below the gap and above the vibrations, and the polarisability is by Clausius and Mossotti's relation. A single permittivity is a mean over directions, and the single index and the reflectance follow from the mean electronic permittivity. The principal indices are listed lowest first, and the birefringence is their spread.", "Tensors have x along a and y in the plane of a and b, and a Born tensor is that of the atom at its site's listed position, with a row for each direction of the field. An element's sites are numbered in the structure's order.", "The structure's stability wasn't tested in HSE06."], "caution": "Some of these results are doubtful; see the notes after them.", "structure": {"cell": {"a": 6.474, "b": 15.304, "c": 4.01}, "sites": [["Ca", "2a", 0, 0, 0], ["Ca", "4g", 0.2856, 0.1974, 0], ["Ga", "4g", 0.1304, 0.4148, 0], ["P", "4g", 0.2333, 0.5654, 0], ["P", "4g", 0.2507, 0.836, 0]], "relaxed_in": "r²SCAN", "starting_structure": "a calculated one from the Alexandria database"}, "values": {"electronic_permittivity": 8.34, "refractive_index": 2.89, "principal_refractive_indices": [2.808, 2.903, 2.949], "birefringence": 0.141, "reflectance_below_the_gap": 0.236, "electronic_polarisability_Å3_per_formula_unit": 33.7, "electronic_permittivity_tensor": [[7.88, 0, 0], [0, 8.43, 0], [0, 0, 8.7]], "born_charges_e": [{"site": "Ca1", "mean": 2.18, "tensor": [[2.93, -0.07, 0], [-0.18, 1.49, 0], [0, 0, 2.11]]}, {"site": "Ca2", "mean": 2.46, "tensor": [[1.99, -0.52, 0], [-0.19, 3.12, 0], [0, 0, 2.28]]}, {"site": "Ga", "mean": 2.3, "tensor": [[2.01, -0.28, 0], [-0.41, 2.14, 0], [0, 0, 2.74]]}, {"site": "P1", "mean": -2.8, "tensor": [[-3.01, 0.05, 0], [0.29, -2.92, 0], [0, 0, -2.45]]}, {"site": "P2", "mean": -3.05, "tensor": [[-2.45, -0.2, 0], [-0.11, -3.08, 0], [0, 0, -3.62]]}]}, "ground_state": {"method": "r²SCAN", "program": "dft", "energy_above_hull_meV_per_atom": 0, "magnetic_order": "none"}, "notes_on_the_results": {"notes": ["Those differ slightly, which adds to the error of any difference between the runs, and can by itself fail a check.", "The field's k-mesh was a little too coarse. So HSE06's response is corrected by two thirds of the change that r²SCAN shows from that mesh to a converged one, since HSE06's electronic permittivity changed by about that share in our tests. Uncorrected, the mean electronic permittivity is 8.09.", "Where the gap without exact exchange is narrow or closed, as it is here, HSE06's electronic permittivity can be far off.", "The remaining notes are on the crystal's structure and ground state.", "At its size, the gap in r²SCAN is typically 20 to 40% too narrow, by our tests, and can be under half the real one."]}, "run_times": {"this_property": ["HSE06 single point (18 atoms, 24 k-points): 15 s on 16 vCPUs (AMD EPYC).", "HSE06 DFPT permittivity and Born charges with their ground state (18 atoms, 24 k-points): 34 min on 32 vCPUs (Intel Xeon).", "r²SCAN DFPT permittivity and Born charges with their ground state (18 atoms, 24 k-points): 1.9 min on 16 vCPUs (Intel Xeon).", "r²SCAN DFPT permittivity and Born charges with their ground state (18 atoms, 56 k-points, 416-point k-mesh for the density and further k-points of its own for the field's response): 1.9 min on 16 vCPUs (AMD EPYC).", "Together these used 19 vCPU-hours."]}}